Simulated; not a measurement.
{"formula": "Cu2CdSnSe3S", "space_group": "Cm", "property": "point defect", "of": {"defect": "F on Se's site", "site": ["Se", "4b", 0.1355, 0.2452, 0.7686]}, "method": {"name": "HSE06 supercell at one k-point, with the atoms held where r²SCAN left them after a search in PBEsol, and corrected for its size", "program": "VASP 6.6.1, with our DFT code for the band gap and the permittivities, and pydefect 0.10.1 for the correction", "known_error": "Twenty donors' levels were 0.13 eV from measured ones on average, but the eight deeper than 0.1 eV were 0.3 off and the worst 1.2; those tests had no host whose gap r²SCAN closes."}, "notes": ["A shallow level's depth isn't the hybrid's own, since the model takes its mass and permittivity from the study in r²SCAN.", "The values leave out spin–orbit coupling.", "The remaining notes are on the crystal's structure and ground state.", "r²SCAN puts Cu's and Ag's filled d levels too high, so such a compound's gap is typically 0.6 to 1.1 eV too narrow, and can close."], "caution": "Some of these results are doubtful; see the notes after them.", "structure": {"cell": {"a": 8.172, "b": 8.185, "c": 6.962, "beta": 125.59}, "sites": [["Cu", "4b", 0, 0.2357, 0], ["Cd", "2a", 0.4854, 0, 0.4789], ["Sn", "2a", 0.9977, 0, 0.4849], ["Se", "2a", 0.6104, 0, 0.2018], ["Se", "4b", 0.1355, 0.2452, 0.7686], ["S", "2a", 0.0995, 0, 0.2129]], "relaxed_in": "r²SCAN", "starting_structure": "a calculated one from the Open Quantum Materials Database"}, "values": {"host_band_gap_eV": 0.74, "stable_charges": [1, 0], "transition_levels": [{"charges": "+1/0", "above_valence_band_eV": 0.74, "below_conduction_band_eV": 0.0, "kind": "shallow donor"}]}, "ground_state": {"method": "r²SCAN", "program": "our DFT code", "energy_above_hull_meV_per_atom": 13, "magnetic_order": "none"}, "notes_on_the_results": {"notes": ["Charges from +1 to −1 were calculated, in a supercell of 48 atoms whose images lie 10.7 Å apart. There, at one mean-value k-point, away from Γ, VASP relaxed twelve defect structures with PBEsol, and then, with r²SCAN, the best at each charge that the defect held. A relaxation stops, often at its first step in the second functional, once it is predicted to gain under 4 meV more in the first or 8 meV in the second, and that gain is counted. One that runs out of steps may have up to 50 meV left. The size correction (after Kumagai and Oba) uses a static permittivity of 12.8 to 13.3 by axis, from our DFT code's perturbation theory with r²SCAN. That functional gives this crystal a direct gap of only 0.07 eV, so the permittivity is a rough one, from a coarse k-mesh that avoids the points of high symmetry. Of two sites it is on the one that is lowest at a charge of +1, by 0.01 eV in PBEsol. Its other charges were started only there, and on another site its levels may differ.", "VASP then ran HSE06 on three of the defect's structures and on the perfect cell, with the atoms held. Those are the states that were stable in r²SCAN or might become so, and the hybrid hasn't tested any other charge. The valence-band top is the perfect cell's highest level, moved by r²SCAN's step from its k-point to the true top, and the gap of 0.7 eV is HSE06's by our DFT code.", "As the Fermi level rises through the gap, the defect's charge goes from +1 to 0. (+1/0) is shallow: no deeper state of its electron was found, and a hydrogen-like model with a calculated band mass of 0.087 free-electron masses binds it by under 0.01 eV. No negative state was found to be stable in the gap (though the crossing (+1/−1) lies only 0.11 eV inside the conduction band).", "Counting from the valence-band top, the study from r²SCAN's energies, in the same gap, has (+1/0) shallow, under 0.01 eV from the conduction-band bottom by a hydrogen-like model.", "At a charge of +1, it has 1 Sn at 2.03 Å and 1 Cd at 2.37 Å, where Se had 2 Cu at 2.43 Å, 1 Sn at 2.57 Å and 1 Cd at 2.65 Å (of which 2 Cu are now 3.55 to 3.74 Å away), and lies 1.0 Å off the site.", "With so narrow a gap in r²SCAN the bands are far from parabolic, so the band mass is rough, and so is a shallow level's depth. Only the nearest neighbours are listed, so longer bonds may be left out."]}, "run_times": {"this_property": ["Our DFT code, r²SCAN single point (8 atoms, 60 k-points): 20 s on 4 vCPUs (AMD EPYC).", "Our DFT code, HSE06 single point with band energies, 2 runs (8 atoms, 75 k-points): 94 s (bands at 2 k-points) and 2.4 min (bands at 5 k-points) on 16 vCPUs (AMD EPYC).", "Our DFT code, HSE06 single point (8 atoms, 75 k-points): 60 s on 16 vCPUs (AMD EPYC).", "Our DFT code, r²SCAN single point with band energies (8 atoms, 100 k-points, bands at 4 k-points): 28 s on 4 vCPUs (AMD EPYC).", "Our DFT code, r²SCAN DFPT permittivity and Born charges with their ground state (8 atoms, 45 k-points): 2.4 min on 16 vCPUs (AMD EPYC).", "Our DFT code, r²SCAN DFPT Γ-point phonons with their ground state (8 atoms, 45 k-points): 12 min on 16 vCPUs (AMD EPYC).", "pydefect, finite-size charge corrections, 13 runs: 2 to 3 s each on 4 vCPUs, summing to 28 s.", "Its runs, timed or not, include those on the perfect crystal, and the semilocal search for the defect's structures."]}}